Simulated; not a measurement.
{"series": "Al(CH3)3* → Al(CH3)2* + CH3* on RhAl(110)", "what_changes": "the layer that covers the face", "about": "These values are gathered from the members' own records, and the series may have further members that aren't given here. A pair of members is compared in the methods that have both. The methods disagree on it if two put it in opposite orders, each by more than any stated margin, and it's otherwise too close to tell if one is within that margin. Signs are counted likewise. A percentage is null where the mean size is within the margin. Agreement between methods doesn't show that they're right.", "quantities": [{"quantity": "the top above the free molecule, in eV", "methods_and_checks": ["Plane-wave PAW DFT. rev-vdW-DF2 made the structures and vibrations, from starts that learned potentials proposed, and r²SCAN+rVV10, optB88-vdW and RPBE are single points on those structures. optB88-vdW is close kin to rev-vdW-DF2, so their agreement shows little. RPBE has no dispersion, so it binds large fragments too weakly, to the slab and to each other. A star marks what is adsorbed. Energies are electronic, with no zero-point energy unless they say so. PET-MAD ran with D3 dispersion. A covered cell keeps its whole layer, and no barrier to getting through that is counted. Against 15 barriers of small molecules on Ru, Rh, Ir and NiAl, derived from measurements (three are those of functionals that match molecular beams, one of them RPBE), the mean absolute error was 0.41 eV (46% of the mean size) in rev-vdW-DF2, 0.50 (55%) in r²SCAN+rVV10, 0.35 (39%) in optB88-vdW and 0.16 (18%) in RPBE. On average rev-vdW-DF2 put the 7 from the gas 0.56 eV (77%) too low, the 5 splittings on the surface 0.29 eV (31%) too low and the 3 recombinations 0.28 eV (22%) too high. In rev-vdW-DF2, 29 differences between them of over 0.2 eV (0.87 on average) were 58% off, and 86% had the right sign. So rev-vdW-DF2 missed our pass mark (0.2 eV and 25%, with differences under 50% off and 85% right in sign). RPBE met it. Trends between faces are barely tested. No measured case had a halogen, a precursor or a large ligand, or was on Mo or a silicide. That check is of clean faces. Among spectators only two values were checked, water's binding among O on Ru and CO's barrier to burning among O on Rh (with 0.44 of a layer, against the measured 0.5), and the mean absolute error was 0.18 eV (20% of the mean size) in rev-vdW-DF2, 0.33 (37%) in r²SCAN+rVV10, 0.18 (21%) in optB88-vdW and 0.27 (30%) in RPBE. These are too few for a pass."], "members": [{"member": "none", "note": "The Al–C distance is already 2.81 Å in the minimum before this saddle, which is past what counts as a bond.", "rev-vdW-DF2": -1.47, "r²SCAN+rVV10": -1.7, "optB88-vdW": -1.39, "RPBE": -0.4}, {"member": "CH2CHCH2*, 3 in the cell, or 3.0 a nm²", "note": "Its own record lists doubts. ", "r²SCAN+rVV10": -0.53, "optB88-vdW": -0.44, "RPBE": 1.28}, {"member": "PF3*, 3 in the cell, or 3.0 a nm²", "note": "The Al–C distance is already 2.72 Å in the minimum before this saddle, as such a bond is stretched in the reactant too. Its own record lists doubts.", "rev-vdW-DF2": -1.18, "r²SCAN+rVV10": -1.52, "optB88-vdW": -1.19, "RPBE": 0.48}, {"member": "Cl*, 6 in the cell, or 5.9 a nm²", "note": "Its own record lists doubts. ", "rev-vdW-DF2": -0.69, "r²SCAN+rVV10": -0.77, "optB88-vdW": -0.74, "RPBE": 0.91}, {"member": "CH3*, 8 in the cell, or 7.9 a nm²", "note": "Its own record lists doubts.", "rev-vdW-DF2": 1.02, "r²SCAN+rVV10": 0.46, "optB88-vdW": 1.18, "RPBE": 3.18}, {"member": "F*, 12 in the cell, or 11.9 a nm²", "note": "Its own record lists doubts. ", "r²SCAN+rVV10": -2.23, "optB88-vdW": -1.85, "RPBE": -0.25}, {"member": "Al*, 16 in the cell, or 15.8 a nm²", "note": "Its own record lists doubts.", "rev-vdW-DF2": -1.04, "r²SCAN+rVV10": -1.05, "optB88-vdW": -1.1, "RPBE": -0.24}, {"member": "Rh*, 16 in the cell, or 15.8 a nm²", "note": "On the lowest proposed path DFT couldn't converge this step's saddle, so the barrier is only an estimate, which may be too high or too low. Its own record lists doubts.", "r²SCAN+rVV10": -2.68, "RPBE": -1.19}]}]}